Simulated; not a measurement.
{"material": "amorphous Zn₀.₈La₀.₂O₁.₁ on GaN", "family": "amorphous insulators on GaN and silicon carbide", "design": {"channel": "GaN", "host": "Zn", "guest": "La", "share": 0.2, "nitrogen": 0}, "what": "one periodic stack of amorphous Zn₀.₈La₀.₂O₁.₁ and GaN(0001), with two interfaces", "formula": "Ga120La12Zn48H18N120O75", "method": "Quenched from the melt with the learned potential PET-MAD, and partly relaxed in r²SCAN with the channel's inner planes held. The barriers use this stack's line-up, HSE06 edges for the channel, and dielectric-dependent PBE0 edges for the vibrating glass. The channel is two mirrored halves, whose backs are capped with hydrogen and face each other across a gap.", "check_against_measurements": {"summary": "Barriers for holes were compared with 18 photoemission values from three groups, mostly of simple oxides on GaN. A change of insulator within one group's values was 0.63 eV off, against 1.03 eV for predicting no change, but among the metal oxides alone it was hardly better than predicting no change. Barriers for electrons failed the same check (1.6 eV off, no better than no change), and oxynitrides, the interface's own dipole and the other properties are unchecked.", "properties": {"barrier for holes": {"bar": "missed, with an error in a change of 0.63 eV, where 0.5 was allowed and predicting no change gives 1.03", "least_change_taken_as_resolved": "0.65 eV"}}, "failed": {"barrier for electrons": "an error in a change of 1.63 eV, against a bar of 0.50 and 1.60 for predicting no change"}}, "known_limit": "Against 12 measured cases on GaN and SiC, ten of this method's conduction edges were within about 0.8 eV, as often high as low. MgO's was about 3 eV too low, and that of an oxide of Al and Ti 1.5 eV too high. So a change in the barrier for electrons between insulators was no better than predicting none.", "caveats": ["By our own rule, a cell is partly crystallised if its cations' strongest Bragg peak is over half a perfect crystal's. Glassy ones have 0.15 to 0.4 of it, and some lie between.", "The hybrid's gaps of these glasses can miss those of real films by about 2 eV either way. Silica's is 9.9 eV against a measured 8.9 (Afanas'ev and Stesmans, 2000), and MgO's barriers on GaN are 2.3 eV for holes and 0.1 for electrons, against a measured 1.2 and 2.8 (Supardan and colleagues, 2019)."], "against_photoemission": "This very pair wasn't compared. In the check's ZnO on GaN, the barrier for holes is 0.71 eV below one group's measured value. This design may miss by another amount.", "quench_ps": 14.7, "partly_crystallised": false, "strongest_bragg_peak_of_the_cations": 0.305, "barriers_ev": {"electrons": 0.331, "holes": 0.152}, "r2scan_gap_at_one_k_point_ev": 1.938, "largest_force_left_ev_angstrom": 0.114, "structure_from_learned_potential": {"lattice_angstrom": [[9.567, 5.524, 0.0], [-9.567, 5.524, 0.0], [0.0, 0.0, 47.439]], "sites_fractional": [["Ga", 0.9938, 0.4978, 0.5906], ["Ga", 0.1638, 0.8348, 0.591], ["Ga", 0.9974, 0.9978, 0.5904], ["Ga", 0.1636, 0.3321, 0.5898], ["Ga", 0.3273, 0.6636, 0.5914], ["Ga", 0.3316, 0.1666, 0.5922], ["Ga", 0.4964, 0.501, 0.5906], ["Ga", 0.6628, 0.8313, 0.5909], ["Ga", 0.4964, 0.9971, 0.5905], ["Ga", 0.6632, 0.3312, 0.5916], ["Ga", 0.8294, 0.6656, 0.5897], ["Ga", 0.8313, 0.1666, 0.5925], ["N", 0.1623, 0.6666, 0.578], ["N", 0.3309, 0.0009, 0.5781], ["N", 0.1656, 0.1653, 0.578], ["N", 0.3298, 0.4996, 0.5775], ["N", 0.4949, 0.8297, 0.5779], ["N", 0.4965, 0.3324, 0.5782], ["N", 0.6634, 0.666, 0.5773], ["N", 0.8306, 0.0001, 0.5781], ["N", 0.6647, 0.165, 0.5785], ["N", 0.828, 0.4976, 0.5775], ["N", 0.9972, 0.8317, 0.5773], ["N", 0.9959, 0.3316, 0.5779], ["Ga", 0.1663, 0.6668, 0.5367], ["Ga", 0.3331, 0.0004, 0.5367], ["Ga", 0.1671, 0.1664, 0.5366], ["Ga", 0.3331, 0.5003, 0.5364], ["Ga", 0.4993, 0.8326, 0.5366], ["Ga", 0.4996, 0.3329, 0.5369], ["Ga", 0.6662, 0.6666, 0.5363], ["Ga", 0.8329, 0.0003, 0.5369], ["Ga", 0.6669, 0.1667, 0.5369], ["Ga", 0.8326, 0.4995, 0.5365], ["Ga", 1.0, 0.8332, 0.5363], ["Ga", 0.999, 0.3328, 0.5366], ["N", 0.0, 0.5, 0.5232], ["N", 0.1667, 0.8333, 0.5232], ["N", 0.0, 0.0, 0.5232], ["N", 0.1667, 0.3333, 0.5232], ["N", 0.3333, 0.6667, 0.5232], ["N", 0.3333, 0.1667, 0.5232], ["N", 0.5, 0.5, 0.5232], ["N", 0.6667, 0.8333, 0.5232], ["N", 0.5, 0.0, 0.5232], ["N", 0.6667, 0.3333, 0.5232], ["N", 0.8333, 0.6667, 0.5232], ["N", 0.8333, 0.1667, 0.5232], ["Ga", 0.0, 0.5, 0.4819], ["Ga", 0.1667, 0.8333, 0.4819], ["Ga", 0.0, 0.0, 0.4819], ["Ga", 0.1667, 0.3333, 0.4819], ["Ga", 0.3333, 0.6667, 0.4819], ["Ga", 0.3333, 0.1667, 0.4819], ["Ga", 0.5, 0.5, 0.4819], ["Ga", 0.6667, 0.8333, 0.4819], ["Ga", 0.5, 0.0, 0.4819], ["Ga", 0.6667, 0.3333, 0.4819], ["Ga", 0.8333, 0.6667, 0.4819], ["Ga", 0.8333, 0.1667, 0.4819], ["N", 0.1667, 0.6667, 0.4685], ["N", 0.3333, 1.0, 0.4685], ["N", 0.1667, 0.1667, 0.4685], ["N", 0.3333, 0.5, 0.4685], ["N", 0.5, 0.8333, 0.4685], ["N", 0.5, 0.3333, 0.4685], ["N", 0.6667, 0.6667, 0.4685], ["N", 0.8333, 1.0, 0.4685], ["N", 0.6667, 0.1667, 0.4685], ["N", 0.8333, 0.5, 0.4685], ["N", 0.0, 0.8333, 0.4685], ["N", 1.0, 0.3333, 0.4685], ["Ga", 0.1667, 0.6667, 0.4272], ["Ga", 0.3333, 1.0, 0.4272], ["Ga", 0.1667, 0.1667, 0.4272], ["Ga", 0.3333, 0.5, 0.4272], ["Ga", 0.5, 0.8333, 0.4272], ["Ga", 0.5, 0.3333, 0.4272], ["Ga", 0.6667, 0.6667, 0.4272], ["Ga", 0.8333, 1.0, 0.4272], ["Ga", 0.6667, 0.1667, 0.4272], ["Ga", 0.8333, 0.5, 0.4272], ["Ga", 0.0, 0.8333, 0.4272], ["Ga", 1.0, 0.3333, 0.4272], ["N", 0.0, 0.5, 0.4137], ["N", 0.1667, 0.8333, 0.4137], ["N", 0.0, 0.0, 0.4137], ["N", 0.1667, 0.3333, 0.4137], ["N", 0.3333, 0.6667, 0.4137], ["N", 0.3333, 0.1667, 0.4137], ["N", 0.5, 0.5, 0.4137], ["N", 0.6667, 0.8333, 0.4137], ["N", 0.5, 0.0, 0.4137], ["N", 0.6667, 0.3333, 0.4137], ["N", 0.8333, 0.6667, 0.4137], ["N", 0.8333, 0.1667, 0.4137], ["Ga", 0.0, 0.5, 0.3725], ["Ga", 0.1667, 0.8333, 0.3725], ["Ga", 0.0, 0.0, 0.3725], ["Ga", 0.1667, 0.3333, 0.3725], ["Ga", 0.3333, 0.6667, 0.3725], ["Ga", 0.3333, 0.1667, 0.3725], ["Ga", 0.5, 0.5, 0.3725], ["Ga", 0.6667, 0.8333, 0.3725], ["Ga", 0.5, 0.0, 0.3725], ["Ga", 0.6667, 0.3333, 0.3725], ["Ga", 0.8333, 0.6667, 0.3725], ["Ga", 0.8333, 0.1667, 0.3725], ["N", 0.1667, 0.6667, 0.359], ["N", 0.3333, 1.0, 0.359], ["N", 0.1667, 0.1667, 0.359], ["N", 0.3333, 0.5, 0.359], ["N", 0.5, 0.8333, 0.359], ["N", 0.5, 0.3333, 0.359], ["N", 0.6667, 0.6667, 0.359], ["N", 0.8333, 1.0, 0.359], ["N", 0.6667, 0.1667, 0.359], ["N", 0.8333, 0.5, 0.359], ["N", 0.0, 0.8333, 0.359], ["N", 1.0, 0.3333, 0.359], ["H", 0.3333, 1.0, 0.3375], ["H", 0.1667, 0.1667, 0.3375], ["H", 0.3333, 0.5, 0.3375], ["H", 0.5, 0.8333, 0.3375], ["H", 0.6667, 0.6667, 0.3375], ["H", 0.6667, 0.1667, 0.3375], ["H", 0.8333, 0.5, 0.3375], ["H", 0.0, 0.8333, 0.3375], ["H", 1.0, 0.3333, 0.3375], ["Ga", 0.0023, 0.4958, 0.0002], ["Ga", 0.1669, 0.8328, 0.001], ["Ga", 0.0003, 0.9957, 0.999], ["Ga", 0.1664, 0.3305, 0.0009], ["Ga", 0.3327, 0.6619, 0.0013], ["Ga", 0.3364, 0.1692, 0.0009], ["Ga", 0.5056, 0.5005, 0.0018], ["Ga", 0.6715, 0.8358, 0.0], ["Ga", 0.5007, 0.0018, 0.0019], ["Ga", 0.6676, 0.3319, 0.9994], ["Ga", 0.8398, 0.6643, 0.9988], ["Ga", 0.8344, 0.167, 0.9975], ["N", 0.168, 0.6651, 0.0136], ["N", 0.333, 0.0007, 0.014], ["N", 0.167, 0.1639, 0.0134], ["N", 0.3354, 0.4975, 0.0138], ["N", 0.5006, 0.8316, 0.0131], ["N", 0.503, 0.3329, 0.014], ["N", 0.6737, 0.6691, 0.0131], ["N", 0.8362, 0.002, 0.0126], ["N", 0.6691, 0.167, 0.0133], ["N", 0.8353, 0.4974, 0.013], ["N", 0.9999, 0.8304, 0.0136], ["N", 0.0004, 0.33, 0.0135], ["Ga", 0.1666, 0.6665, 0.0549], ["Ga", 0.3331, 0.0001, 0.0551], ["Ga", 0.1664, 0.1658, 0.0546], ["Ga", 0.3334, 0.4994, 0.0551], ["Ga", 0.5004, 0.8331, 0.0548], ["Ga", 0.5007, 0.3329, 0.0551], ["Ga", 0.6687, 0.6676, 0.0546], ["Ga", 0.8342, 0.0011, 0.0541], ["Ga", 0.668, 0.1675, 0.0545], ["Ga", 0.8335, 0.4999, 0.0544], ["Ga", 0.9995, 0.833, 0.0547], ["Ga", 0.9995, 0.3324, 0.0546], ["N", 0.0, 0.5, 0.0682], ["N", 0.1667, 0.8333, 0.0682], ["N", 0.0, 0.0, 0.0682], ["N", 0.1667, 0.3333, 0.0682], ["N", 0.3333, 0.6667, 0.0682], ["N", 0.3333, 0.1667, 0.0682], ["N", 0.5, 0.5, 0.0682], ["N", 0.6667, 0.8333, 0.0682], ["N", 0.5, 0.0, 0.0682], ["N", 0.6667, 0.3333, 0.0682], ["N", 0.8333, 0.6667, 0.0682], ["N", 0.8333, 0.1667, 0.0682], ["Ga", 0.0, 0.5, 0.1095], ["Ga", 0.1667, 0.8333, 0.1095], ["Ga", 0.0, 0.0, 0.1095], ["Ga", 0.1667, 0.3333, 0.1095], ["Ga", 0.3333, 0.6667, 0.1095], ["Ga", 0.3333, 0.1667, 0.1095], ["Ga", 0.5, 0.5, 0.1095], ["Ga", 0.6667, 0.8333, 0.1095], ["Ga", 0.5, 0.0, 0.1095], ["Ga", 0.6667, 0.3333, 0.1095], ["Ga", 0.8333, 0.6667, 0.1095], ["Ga", 0.8333, 0.1667, 0.1095], ["N", 0.1667, 0.6667, 0.123], ["N", 0.3333, 1.0, 0.123], ["N", 0.1667, 0.1667, 0.123], ["N", 0.3333, 0.5, 0.123], ["N", 0.5, 0.8333, 0.123], ["N", 0.5, 0.3333, 0.123], ["N", 0.6667, 0.6667, 0.123], ["N", 0.8333, 1.0, 0.123], ["N", 0.6667, 0.1667, 0.123], ["N", 0.8333, 0.5, 0.123], ["N", 0.0, 0.8333, 0.123], ["N", 1.0, 0.3333, 0.123], ["Ga", 0.1667, 0.6667, 0.1642], ["Ga", 0.3333, 1.0, 0.1642], ["Ga", 0.1667, 0.1667, 0.1642], ["Ga", 0.3333, 0.5, 0.1642], ["Ga", 0.5, 0.8333, 0.1642], ["Ga", 0.5, 0.3333, 0.1642], ["Ga", 0.6667, 0.6667, 0.1642], ["Ga", 0.8333, 1.0, 0.1642], ["Ga", 0.6667, 0.1667, 0.1642], ["Ga", 0.8333, 0.5, 0.1642], ["Ga", 0.0, 0.8333, 0.1642], ["Ga", 1.0, 0.3333, 0.1642], ["N", 0.0, 0.5, 0.1777], ["N", 0.1667, 0.8333, 0.1777], ["N", 0.0, 0.0, 0.1777], ["N", 0.1667, 0.3333, 0.1777], ["N", 0.3333, 0.6667, 0.1777], ["N", 0.3333, 0.1667, 0.1777], ["N", 0.5, 0.5, 0.1777], ["N", 0.6667, 0.8333, 0.1777], ["N", 0.5, 0.0, 0.1777], ["N", 0.6667, 0.3333, 0.1777], ["N", 0.8333, 0.6667, 0.1777], ["N", 0.8333, 0.1667, 0.1777], ["Ga", 0.0, 0.5, 0.219], ["Ga", 0.1667, 0.8333, 0.219], ["Ga", 0.0, 0.0, 0.219], ["Ga", 0.1667, 0.3333, 0.219], ["Ga", 0.3333, 0.6667, 0.219], ["Ga", 0.3333, 0.1667, 0.219], ["Ga", 0.5, 0.5, 0.219], ["Ga", 0.6667, 0.8333, 0.219], ["Ga", 0.5, 0.0, 0.219], ["Ga", 0.6667, 0.3333, 0.219], ["Ga", 0.8333, 0.6667, 0.219], ["Ga", 0.8333, 0.1667, 0.219], ["N", 0.1667, 0.6667, 0.2325], ["N", 0.3333, 1.0, 0.2325], ["N", 0.1667, 0.1667, 0.2325], ["N", 0.3333, 0.5, 0.2325], ["N", 0.5, 0.8333, 0.2325], ["N", 0.5, 0.3333, 0.2325], ["N", 0.6667, 0.6667, 0.2325], ["N", 0.8333, 1.0, 0.2325], ["N", 0.6667, 0.1667, 0.2325], ["N", 0.8333, 0.5, 0.2325], ["N", 0.0, 0.8333, 0.2325], ["N", 1.0, 0.3333, 0.2325], ["H", 0.3333, 1.0, 0.254], ["H", 0.1667, 0.1667, 0.254], ["H", 0.3333, 0.5, 0.254], ["H", 0.5, 0.8333, 0.254], ["H", 0.6667, 0.6667, 0.254], ["H", 0.6667, 0.1667, 0.254], ["H", 0.8333, 0.5, 0.254], ["H", 0.0, 0.8333, 0.254], ["H", 1.0, 0.3333, 0.254], ["O", 0.8613, 0.9209, 0.7401], ["O", 0.5393, 0.8896, 0.7378], ["O", 0.9106, 0.8203, 0.7889], ["O", 0.6758, 0.481, 0.6835], ["Zn", 0.3048, 0.5011, 0.8617], ["O", 0.6422, 0.906, 0.6821], ["Zn", 0.629, 0.0115, 0.7703], ["O", 0.014, 0.9895, 0.9606], ["O", 0.3463, 0.1776, 0.9609], ["Zn", 0.7071, 0.8401, 0.713], ["La", 0.6594, 0.1577, 0.9269], ["Zn", 0.1111, 0.572, 0.8261], ["O", 0.7305, 0.5852, 0.8463], ["O", 0.3344, 0.1696, 0.6328], ["Zn", 0.9868, 0.8062, 0.7505], ["Zn", 0.6543, 0.4988, 0.6439], ["Zn", 0.2798, 0.1027, 0.7231], ["Zn", 0.2679, 0.9564, 0.7861], ["Zn", 0.0635, 0.2866, 0.8432], ["O", 0.3092, 0.6547, 0.6308], ["O", 0.846, 0.6546, 0.9586], ["O", 0.6644, 0.3359, 0.96], ["La", 0.9922, 0.7738, 0.8286], ["O", 0.8641, 0.3816, 0.7231], ["O", 0.1097, 0.4038, 0.8791], ["La", 0.8115, 0.3521, 0.6722], ["O", 0.5293, 0.9767, 0.8477], ["Zn", 0.3297, 0.0021, 0.9469], ["O", 0.5861, 0.4753, 0.7875], ["O", 0.3507, 0.4286, 0.6823], ["Zn", 0.7234, 0.914, 0.9183], ["O", 0.13, 0.7011, 0.9082], ["La", 0.434, 0.7727, 0.815], ["Zn", 0.3187, 0.8314, 0.6468], ["O", 0.467, 0.0186, 0.7885], ["O", 0.9242, 0.093, 0.8378], ["O", 0.9495, 0.8623, 0.8716], ["Zn", 0.9181, 0.2584, 0.7384], ["O", 0.6543, 0.3288, 0.6307], ["O", 0.0109, 0.4928, 0.9612], ["O", 0.998, 0.9936, 0.6294], ["Zn", 0.5065, 0.3461, 0.9388], ["Zn", 0.2379, 0.4469, 0.7793], ["O", 0.9648, 0.5589, 0.8503], ["O", 0.2001, 0.5387, 0.7439], ["Zn", 0.4868, 0.8257, 0.9501], ["O", 0.0974, 0.1176, 0.9075], ["O", 0.0655, 0.4101, 0.6826], ["O", 0.491, 0.9988, 0.9626], ["O", 0.1647, 0.9937, 0.7548], ["La", 0.0106, 0.2887, 0.9233], ["Zn", 0.3465, 0.4893, 0.9451], ["La", 0.6748, 0.7051, 0.7716], ["Zn", 0.142, 0.4861, 0.6462], ["O", 0.744, 0.2355, 0.8279], ["Zn", 0.9498, 0.0406, 0.8761], ["O", 0.829, 0.1763, 0.959], ["Zn", 0.0671, 0.5353, 0.7132], ["Zn", 0.8248, 0.4883, 0.7509], ["O", 0.9836, 0.4962, 0.6296], ["O", 0.1617, 0.3306, 0.6289], ["O", 0.6614, 0.8298, 0.6298], ["O", 0.4219, 0.6215, 0.7783], ["Zn", 0.1801, 0.8045, 0.7004], ["Zn", 0.1688, 0.3225, 0.7006], ["La", 0.0223, 0.8547, 0.9216], ["Zn", 0.9797, 0.0199, 0.7077], ["La", 0.3296, 0.2138, 0.8847], ["O", 0.3436, 0.7913, 0.6853], ["O", 0.5356, 0.8959, 0.9124], ["La", 0.4785, 0.674, 0.667], ["O", 0.3274, 0.6478, 0.9602], ["O", 0.1858, 0.0077, 0.818], ["O", 0.7977, 0.6344, 0.7387], ["O", 0.4759, 0.6007, 0.8417], ["O", 0.9947, 0.6348, 0.6831], ["La", 0.3567, 0.8589, 0.8829], ["O", 0.8265, 0.6662, 0.6293], ["O", 0.1928, 0.7481, 0.8014], ["O", 0.2374, 0.9922, 0.6896], ["O", 0.2802, 0.9952, 0.9077], ["O", 0.1722, 0.8321, 0.962], ["La", 0.73, 0.3825, 0.8623], ["Zn", 0.7303, 0.0445, 0.8314], ["Zn", 0.8448, 0.4826, 0.9439], ["O", 0.828, 0.091, 0.9007], ["O", 0.5614, 0.2803, 0.9029], ["O", 0.162, 0.8426, 0.6308], ["Zn", 0.5192, 0.9646, 0.702], ["O", 0.4852, 0.269, 0.8382], ["Zn", 0.997, 0.6709, 0.6439], ["O", 0.0886, 0.402, 0.8088], ["Zn", 0.9969, 0.1629, 0.6464], ["O", 0.5992, 0.1382, 0.6799], ["O", 0.2445, 0.2993, 0.8492], ["Zn", 0.1717, 0.1606, 0.9466], ["O", 0.8619, 0.3969, 0.908], ["O", 0.3724, 0.3937, 0.9146], ["O", 0.8284, 0.1642, 0.7723], ["O", 0.0904, 0.7148, 0.7353], ["Zn", 0.4929, 0.1552, 0.6495], ["O", 0.2505, 0.2764, 0.7844], ["O", 0.8559, 0.8305, 0.6858], ["Zn", 0.0466, 0.5384, 0.885], ["Zn", 0.8796, 0.325, 0.7978], ["Zn", 0.6638, 0.0062, 0.6479], ["O", 0.4935, 0.5047, 0.6298], ["Zn", 0.6804, 0.6669, 0.9477], ["O", 0.8336, 0.1666, 0.6327], ["Zn", 0.292, 0.2087, 0.8199], ["O", 0.6698, 0.9013, 0.7997], ["O", 0.093, 0.1402, 0.6777], ["O", 0.4195, 0.2889, 0.7296], ["Zn", 0.5441, 0.4858, 0.8266], ["Zn", 0.827, 0.8362, 0.6464], ["O", 0.6599, 0.8278, 0.9606], ["O", 0.5177, 0.5061, 0.9626], ["Zn", 0.1627, 0.6627, 0.9461], ["O", 0.2689, 0.6672, 0.8539], ["La", 0.0058, 0.0717, 0.7798], ["Zn", 0.3272, 0.3346, 0.647], ["Zn", 0.5317, 0.1301, 0.8222], ["Zn", 0.8388, 0.6555, 0.6986], ["O", 0.5437, 0.6462, 0.7179], ["Zn", 0.1182, 0.6287, 0.7685], ["O", 0.4893, 0.9885, 0.6298], ["O", 0.7471, 0.7553, 0.9117], ["Zn", 0.4041, 0.6834, 0.7398], ["O", 0.1756, 0.3288, 0.9617], ["O", 0.0554, 0.2076, 0.732], ["Zn", 0.1596, 0.0184, 0.6549], ["Zn", 0.748, 0.7049, 0.8746], ["Zn", 0.5139, 0.4536, 0.7066], ["Zn", 0.4326, 0.3469, 0.7668], ["O", 0.9266, 0.5067, 0.7839]]}, "structure_after_r2scan": {"lattice_angstrom": [[9.567, 5.524, 0.0], [-9.567, 5.524, 0.0], [0.0, 0.0, 47.439]], "sites_fractional": [["Ga", 0.994, 0.4989, 0.5912], ["Ga", 0.164, 0.8355, 0.5914], ["Ga", 0.9981, 0.9987, 0.5908], ["Ga", 0.1639, 0.3334, 0.5902], ["Ga", 0.3279, 0.6645, 0.5919], ["Ga", 0.3318, 0.1675, 0.5928], ["Ga", 0.4968, 0.502, 0.5911], ["Ga", 0.6631, 0.8321, 0.5916], ["Ga", 0.4966, 0.9979, 0.5908], ["Ga", 0.6636, 0.3324, 0.5921], ["Ga", 0.8296, 0.6668, 0.5902], ["Ga", 0.8314, 0.1674, 0.5929], ["N", 0.1628, 0.6673, 0.5782], ["N", 0.3312, 0.0019, 0.5783], ["N", 0.1661, 0.1664, 0.5782], ["N", 0.3302, 0.5007, 0.5776], ["N", 0.4955, 0.8306, 0.5781], ["N", 0.4968, 0.3333, 0.5784], ["N", 0.6636, 0.6669, 0.5774], ["N", 0.8311, 0.0009, 0.5783], ["N", 0.665, 0.1661, 0.5786], ["N", 0.8282, 0.4988, 0.5777], ["N", 0.9976, 0.8326, 0.5774], ["N", 0.996, 0.3327, 0.5781], ["Ga", 0.1663, 0.6668, 0.537], ["Ga", 0.333, 0.0006, 0.5369], ["Ga", 0.1672, 0.1666, 0.5369], ["Ga", 0.3332, 0.5005, 0.5367], ["Ga", 0.4994, 0.8327, 0.5369], ["Ga", 0.4995, 0.3331, 0.5372], ["Ga", 0.6663, 0.6668, 0.5366], ["Ga", 0.8329, 0.0004, 0.5371], ["Ga", 0.667, 0.1669, 0.5372], ["Ga", 0.8325, 0.4996, 0.5367], ["Ga", 0.9999, 0.8332, 0.5365], ["Ga", 0.999, 0.333, 0.5369], ["N", 0.0, 0.5, 0.5232], ["N", 0.1667, 0.8333, 0.5232], ["N", 0.0, 0.0, 0.5232], ["N", 0.1667, 0.3333, 0.5232], ["N", 0.3333, 0.6667, 0.5232], ["N", 0.3333, 0.1667, 0.5232], ["N", 0.5, 0.5, 0.5232], ["N", 0.6667, 0.8333, 0.5232], ["N", 0.5, 0.0, 0.5232], ["N", 0.6667, 0.3333, 0.5232], ["N", 0.8333, 0.6667, 0.5232], ["N", 0.8333, 0.1667, 0.5232], ["Ga", 0.0, 0.5, 0.4819], ["Ga", 0.1667, 0.8333, 0.4819], ["Ga", 0.0, 0.0, 0.4819], ["Ga", 0.1667, 0.3333, 0.4819], ["Ga", 0.3333, 0.6667, 0.4819], ["Ga", 0.3333, 0.1667, 0.4819], ["Ga", 0.5, 0.5, 0.4819], ["Ga", 0.6667, 0.8333, 0.4819], ["Ga", 0.5, 0.0, 0.4819], ["Ga", 0.6667, 0.3333, 0.4819], ["Ga", 0.8333, 0.6667, 0.4819], ["Ga", 0.8333, 0.1667, 0.4819], ["N", 0.1667, 0.6667, 0.4685], ["N", 0.3333, 1.0, 0.4685], ["N", 0.1667, 0.1667, 0.4685], ["N", 0.3333, 0.5, 0.4685], ["N", 0.5, 0.8333, 0.4685], ["N", 0.5, 0.3333, 0.4685], ["N", 0.6667, 0.6667, 0.4685], ["N", 0.8333, 1.0, 0.4685], ["N", 0.6667, 0.1667, 0.4685], ["N", 0.8333, 0.5, 0.4685], ["N", 0.0, 0.8333, 0.4685], ["N", 1.0, 0.3333, 0.4685], ["Ga", 0.1667, 0.6667, 0.4272], ["Ga", 0.3333, 1.0, 0.4272], ["Ga", 0.1667, 0.1667, 0.4272], ["Ga", 0.3333, 0.5, 0.4272], ["Ga", 0.5, 0.8333, 0.4272], ["Ga", 0.5, 0.3333, 0.4272], ["Ga", 0.6667, 0.6667, 0.4272], ["Ga", 0.8333, 1.0, 0.4272], ["Ga", 0.6667, 0.1667, 0.4272], ["Ga", 0.8333, 0.5, 0.4272], ["Ga", 0.0, 0.8333, 0.4272], ["Ga", 1.0, 0.3333, 0.4272], ["N", 0.0, 0.5, 0.4137], ["N", 0.1667, 0.8333, 0.4137], ["N", 0.0, 0.0, 0.4137], ["N", 0.1667, 0.3333, 0.4137], ["N", 0.3333, 0.6667, 0.4137], ["N", 0.3333, 0.1667, 0.4137], ["N", 0.5, 0.5, 0.4137], ["N", 0.6667, 0.8333, 0.4137], ["N", 0.5, 0.0, 0.4137], ["N", 0.6667, 0.3333, 0.4137], ["N", 0.8333, 0.6667, 0.4137], ["N", 0.8333, 0.1667, 0.4137], ["Ga", 0.0, 0.5, 0.3725], ["Ga", 0.1667, 0.8333, 0.3725], ["Ga", 0.0, 0.0, 0.3725], ["Ga", 0.1667, 0.3333, 0.3725], ["Ga", 0.3333, 0.6667, 0.3725], ["Ga", 0.3333, 0.1667, 0.3725], ["Ga", 0.5, 0.5, 0.3725], ["Ga", 0.6667, 0.8333, 0.3725], ["Ga", 0.5, 0.0, 0.3725], ["Ga", 0.6667, 0.3333, 0.3725], ["Ga", 0.8333, 0.6667, 0.3725], ["Ga", 0.8333, 0.1667, 0.3725], ["N", 0.1667, 0.6667, 0.359], ["N", 0.3333, 1.0, 0.359], ["N", 0.1667, 0.1667, 0.359], ["N", 0.3333, 0.5, 0.359], ["N", 0.5, 0.8333, 0.359], ["N", 0.5, 0.3333, 0.359], ["N", 0.6667, 0.6667, 0.359], ["N", 0.8333, 1.0, 0.359], ["N", 0.6667, 0.1667, 0.359], ["N", 0.8333, 0.5, 0.359], ["N", 0.0, 0.8333, 0.359], ["N", 1.0, 0.3333, 0.359], ["H", 0.3333, 1.0, 0.3375], ["H", 0.1667, 0.1667, 0.3375], ["H", 0.3333, 0.5, 0.3375], ["H", 0.5, 0.8333, 0.3375], ["H", 0.6667, 0.6667, 0.3375], ["H", 0.6667, 0.1667, 0.3375], ["H", 0.8333, 0.5, 0.3375], ["H", 0.0, 0.8333, 0.3375], ["H", 1.0, 0.3333, 0.3375], ["Ga", 0.0044, 0.4981, 1.0], ["Ga", 0.1683, 0.8351, 0.0009], ["Ga", 0.0008, 0.9968, 0.999], ["Ga", 0.1692, 0.3338, 0.0002], ["Ga", 0.3346, 0.6651, 0.0008], ["Ga", 0.3379, 0.1706, 0.0013], ["Ga", 0.5057, 0.5015, 0.0006], ["Ga", 0.672, 0.8359, 0.9997], ["Ga", 0.5026, 0.0038, 0.0016], ["Ga", 0.6716, 0.3332, 0.0006], ["Ga", 0.8398, 0.6657, 0.9982], ["Ga", 0.8359, 0.1682, 0.9972], ["N", 0.1698, 0.6673, 0.0136], ["N", 0.3351, 0.0026, 0.0141], ["N", 0.1683, 0.1663, 0.0133], ["N", 0.3377, 0.5004, 0.0135], ["N", 0.5021, 0.8338, 0.0132], ["N", 0.5051, 0.3356, 0.0139], ["N", 0.6734, 0.6684, 0.0128], ["N", 0.8369, 0.0028, 0.0126], ["N", 0.6712, 0.1674, 0.0138], ["N", 0.8383, 0.5008, 0.0133], ["N", 0.0003, 0.8312, 0.0136], ["N", 0.0023, 0.3317, 0.0133], ["Ga", 0.1667, 0.6666, 0.0547], ["Ga", 0.3334, 0.0003, 0.0551], ["Ga", 0.1663, 0.1663, 0.0545], ["Ga", 0.3337, 0.4998, 0.0548], ["Ga", 0.5005, 0.8333, 0.0546], ["Ga", 0.5009, 0.3337, 0.0549], ["Ga", 0.6684, 0.6673, 0.0542], ["Ga", 0.8341, 0.0012, 0.0539], ["Ga", 0.6682, 0.1671, 0.0546], ["Ga", 0.8343, 0.5008, 0.0544], ["Ga", 0.9993, 0.8329, 0.0545], ["Ga", 0.9996, 0.3325, 0.0543], ["N", 0.0, 0.5, 0.0682], ["N", 0.1667, 0.8333, 0.0682], ["N", 0.0, 0.0, 0.0682], ["N", 0.1667, 0.3333, 0.0682], ["N", 0.3333, 0.6667, 0.0682], ["N", 0.3333, 0.1667, 0.0682], ["N", 0.5, 0.5, 0.0682], ["N", 0.6667, 0.8333, 0.0682], ["N", 0.5, 0.0, 0.0682], ["N", 0.6667, 0.3333, 0.0682], ["N", 0.8333, 0.6667, 0.0682], ["N", 0.8333, 0.1667, 0.0682], ["Ga", 0.0, 0.5, 0.1095], ["Ga", 0.1667, 0.8333, 0.1095], ["Ga", 0.0, 0.0, 0.1095], ["Ga", 0.1667, 0.3333, 0.1095], ["Ga", 0.3333, 0.6667, 0.1095], ["Ga", 0.3333, 0.1667, 0.1095], ["Ga", 0.5, 0.5, 0.1095], ["Ga", 0.6667, 0.8333, 0.1095], ["Ga", 0.5, 0.0, 0.1095], ["Ga", 0.6667, 0.3333, 0.1095], ["Ga", 0.8333, 0.6667, 0.1095], ["Ga", 0.8333, 0.1667, 0.1095], ["N", 0.1667, 0.6667, 0.123], ["N", 0.3333, 1.0, 0.123], ["N", 0.1667, 0.1667, 0.123], ["N", 0.3333, 0.5, 0.123], ["N", 0.5, 0.8333, 0.123], ["N", 0.5, 0.3333, 0.123], ["N", 0.6667, 0.6667, 0.123], ["N", 0.8333, 1.0, 0.123], ["N", 0.6667, 0.1667, 0.123], ["N", 0.8333, 0.5, 0.123], ["N", 0.0, 0.8333, 0.123], ["N", 1.0, 0.3333, 0.123], ["Ga", 0.1667, 0.6667, 0.1642], ["Ga", 0.3333, 1.0, 0.1642], ["Ga", 0.1667, 0.1667, 0.1642], ["Ga", 0.3333, 0.5, 0.1642], ["Ga", 0.5, 0.8333, 0.1642], ["Ga", 0.5, 0.3333, 0.1642], ["Ga", 0.6667, 0.6667, 0.1642], ["Ga", 0.8333, 1.0, 0.1642], ["Ga", 0.6667, 0.1667, 0.1642], ["Ga", 0.8333, 0.5, 0.1642], ["Ga", 0.0, 0.8333, 0.1642], ["Ga", 1.0, 0.3333, 0.1642], ["N", 0.0, 0.5, 0.1777], ["N", 0.1667, 0.8333, 0.1777], ["N", 0.0, 0.0, 0.1777], ["N", 0.1667, 0.3333, 0.1777], ["N", 0.3333, 0.6667, 0.1777], ["N", 0.3333, 0.1667, 0.1777], ["N", 0.5, 0.5, 0.1777], ["N", 0.6667, 0.8333, 0.1777], ["N", 0.5, 0.0, 0.1777], ["N", 0.6667, 0.3333, 0.1777], ["N", 0.8333, 0.6667, 0.1777], ["N", 0.8333, 0.1667, 0.1777], ["Ga", 0.0, 0.5, 0.219], ["Ga", 0.1667, 0.8333, 0.219], ["Ga", 0.0, 0.0, 0.219], ["Ga", 0.1667, 0.3333, 0.219], ["Ga", 0.3333, 0.6667, 0.219], ["Ga", 0.3333, 0.1667, 0.219], ["Ga", 0.5, 0.5, 0.219], ["Ga", 0.6667, 0.8333, 0.219], ["Ga", 0.5, 0.0, 0.219], ["Ga", 0.6667, 0.3333, 0.219], ["Ga", 0.8333, 0.6667, 0.219], ["Ga", 0.8333, 0.1667, 0.219], ["N", 0.1667, 0.6667, 0.2325], ["N", 0.3333, 1.0, 0.2325], ["N", 0.1667, 0.1667, 0.2325], ["N", 0.3333, 0.5, 0.2325], ["N", 0.5, 0.8333, 0.2325], ["N", 0.5, 0.3333, 0.2325], ["N", 0.6667, 0.6667, 0.2325], ["N", 0.8333, 1.0, 0.2325], ["N", 0.6667, 0.1667, 0.2325], ["N", 0.8333, 0.5, 0.2325], ["N", 0.0, 0.8333, 0.2325], ["N", 1.0, 0.3333, 0.2325], ["H", 0.3333, 1.0, 0.254], ["H", 0.1667, 0.1667, 0.254], ["H", 0.3333, 0.5, 0.254], ["H", 0.5, 0.8333, 0.254], ["H", 0.6667, 0.6667, 0.254], ["H", 0.6667, 0.1667, 0.254], ["H", 0.8333, 0.5, 0.254], ["H", 0.0, 0.8333, 0.254], ["H", 1.0, 0.3333, 0.254], ["O", 0.8523, 0.9263, 0.7413], ["O", 0.5343, 0.8928, 0.7384], ["O", 0.9089, 0.8251, 0.79], ["O", 0.6747, 0.4871, 0.6842], ["Zn", 0.3092, 0.5082, 0.8684], ["O", 0.6385, 0.9073, 0.6826], ["Zn", 0.6267, 0.0166, 0.7707], ["O", 0.015, 0.9911, 0.9608], ["O", 0.3501, 0.1822, 0.9615], ["Zn", 0.7015, 0.847, 0.7143], ["La", 0.6656, 0.1618, 0.9266], ["Zn", 0.1153, 0.58, 0.8279], ["O", 0.7293, 0.5883, 0.8481], ["O", 0.3338, 0.1716, 0.6332], ["Zn", 0.9893, 0.8059, 0.7524], ["Zn", 0.6539, 0.5021, 0.6445], ["Zn", 0.2759, 0.1034, 0.7241], ["Zn", 0.265, 0.9585, 0.7873], ["Zn", 0.0674, 0.2964, 0.8425], ["O", 0.3097, 0.6576, 0.6312], ["O", 0.8407, 0.6555, 0.9581], ["O", 0.6748, 0.3361, 0.9618], ["La", 0.9834, 0.7823, 0.8318], ["O", 0.8624, 0.3845, 0.7234], ["O", 0.0916, 0.4009, 0.8784], ["La", 0.8117, 0.3581, 0.6736], ["O", 0.5305, 0.9829, 0.8488], ["Zn", 0.3334, 0.0062, 0.9464], ["O", 0.5825, 0.4763, 0.7876], ["O", 0.3501, 0.4307, 0.683], ["Zn", 0.7127, 0.9073, 0.9099], ["O", 0.1286, 0.7081, 0.9087], ["La", 0.4343, 0.7813, 0.8154], ["Zn", 0.3181, 0.8348, 0.6472], ["O", 0.4656, 0.0222, 0.7901], ["O", 0.9281, 0.1006, 0.8364], ["O", 0.9801, 0.8892, 0.8739], ["Zn", 0.9156, 0.261, 0.7393], ["O", 0.6539, 0.3318, 0.6311], ["O", 0.0145, 0.4995, 0.9612], ["O", 0.9989, 0.9962, 0.6297], ["Zn", 0.5222, 0.346, 0.943], ["Zn", 0.2372, 0.4505, 0.7802], ["O", 0.9694, 0.5719, 0.8514], ["O", 0.199, 0.5402, 0.7451], ["Zn", 0.4945, 0.8322, 0.9495], ["O", 0.1092, 0.14, 0.9089], ["O", 0.0656, 0.4159, 0.6834], ["O", 0.4954, 0.0041, 0.9624], ["O", 0.1613, 0.9952, 0.7557], ["La", 0.0175, 0.2937, 0.9223], ["Zn", 0.3491, 0.501, 0.9426], ["La", 0.6736, 0.7077, 0.772], ["Zn", 0.141, 0.4895, 0.6469], ["O", 0.7438, 0.2425, 0.829], ["Zn", 0.9568, 0.05, 0.8745], ["O", 0.8307, 0.1796, 0.9588], ["Zn", 0.0684, 0.5398, 0.7145], ["Zn", 0.8229, 0.4917, 0.7511], ["O", 0.984, 0.5002, 0.63], ["O", 0.1615, 0.334, 0.6293], ["O", 0.6616, 0.8326, 0.6304], ["O", 0.421, 0.6269, 0.7801], ["Zn", 0.1783, 0.8066, 0.701], ["Zn", 0.1672, 0.3253, 0.7012], ["La", 0.0221, 0.861, 0.9201], ["Zn", 0.9749, 0.0233, 0.7088], ["La", 0.3349, 0.2374, 0.8862], ["O", 0.3411, 0.7924, 0.6856], ["O", 0.5331, 0.9015, 0.9116], ["La", 0.4766, 0.6763, 0.6679], ["O", 0.3311, 0.657, 0.9604], ["O", 0.1857, 0.0101, 0.8194], ["O", 0.8015, 0.6423, 0.7394], ["O", 0.4923, 0.6077, 0.8466], ["O", 0.9919, 0.6383, 0.6838], ["La", 0.3519, 0.8668, 0.8826], ["O", 0.8262, 0.6695, 0.6297], ["O", 0.197, 0.7527, 0.8026], ["O", 0.2376, 0.9947, 0.6902], ["O", 0.2836, 0.0081, 0.9079], ["O", 0.177, 0.8387, 0.9622], ["La", 0.7369, 0.3953, 0.8628], ["Zn", 0.7327, 0.0537, 0.8312], ["Zn", 0.8479, 0.4882, 0.9437], ["O", 0.8302, 0.0938, 0.8991], ["O", 0.5587, 0.2969, 0.9061], ["O", 0.1618, 0.8447, 0.6309], ["Zn", 0.5158, 0.9674, 0.7024], ["O", 0.4837, 0.2744, 0.84], ["Zn", 0.9974, 0.675, 0.6446], ["O", 0.0884, 0.4117, 0.8091], ["Zn", 0.9968, 0.1653, 0.6467], ["O", 0.6, 0.1409, 0.68], ["O", 0.2491, 0.3114, 0.8495], ["Zn", 0.1724, 0.1613, 0.9481], ["O", 0.8587, 0.3994, 0.9086], ["O", 0.3604, 0.4527, 0.9052], ["O", 0.825, 0.1701, 0.7733], ["O", 0.0942, 0.7177, 0.7362], ["Zn", 0.4931, 0.158, 0.6498], ["O", 0.2465, 0.2784, 0.7853], ["O", 0.8574, 0.8391, 0.6866], ["Zn", 0.0449, 0.5438, 0.886], ["Zn", 0.8786, 0.3325, 0.7986], ["Zn", 0.6632, 0.0107, 0.6487], ["O", 0.4927, 0.5066, 0.6302], ["Zn", 0.6785, 0.6704, 0.9454], ["O", 0.8333, 0.168, 0.6329], ["Zn", 0.2868, 0.2096, 0.8209], ["O", 0.669, 0.9059, 0.8003], ["O", 0.0906, 0.1429, 0.6782], ["O", 0.4202, 0.2887, 0.7302], ["Zn", 0.5442, 0.4806, 0.8267], ["Zn", 0.828, 0.8409, 0.6472], ["O", 0.6584, 0.8239, 0.9609], ["O", 0.5131, 0.5019, 0.9608], ["Zn", 0.1658, 0.6701, 0.9462], ["O", 0.2763, 0.6678, 0.8555], ["La", 0.9996, 0.0734, 0.7803], ["Zn", 0.3267, 0.3374, 0.6476], ["Zn", 0.5313, 0.1366, 0.8235], ["Zn", 0.8377, 0.6631, 0.6993], ["O", 0.5413, 0.6499, 0.719], ["Zn", 0.117, 0.6306, 0.7701], ["O", 0.4892, 0.9912, 0.6299], ["O", 0.7244, 0.7428, 0.9074], ["Zn", 0.4009, 0.6864, 0.7411], ["O", 0.185, 0.3367, 0.9612], ["O", 0.052, 0.2094, 0.7322], ["Zn", 0.1581, 0.0233, 0.6562], ["Zn", 0.6416, 0.6613, 0.8726], ["Zn", 0.5112, 0.4554, 0.7076], ["Zn", 0.4266, 0.3444, 0.7675], ["O", 0.9231, 0.5117, 0.7843]]}, "definitions": "The barrier for holes is the channel's valence edge less the insulator's, and that for electrons is the insulator's conduction edge less the channel's. By our own rule, the glass's valence edge passes over one filled level for every 20 anions, which in oxides usually puts it 0.2 to 0.7 eV under the highest, and with nitrogen can put it further. Its conduction edge passes over up to as many empty levels that are spread over fewer than ten atoms.", "run_times": ["r²SCAN and HSE06 on the channel's crystal (4 atoms): 11 s on 16 vCPUs (Intel Xeon).", "melt, quench and vibrations of the glass with PET-MAD, 6 runs (126 atoms): 1,980 to 3,028 s each on 4 vCPUs (AMD EPYC).", "r²SCAN relaxation of the glass in the DFT code, 6 runs (126 atoms): 146 to 790 s each on 16 vCPUs (AMD EPYC).", "levels of the glass in the DFT code, once with HSE06 and twice with dielectric-dependent PBE0, 6 runs (126 atoms): 514 to 876 s each on 16 vCPUs (AMD EPYC).", "melt and quench of the insulator on the channel with PET-MAD, 10 runs (303 atoms): 1,223 to 1,751 s each on 16 vCPUs (AMD EPYC).", "r²SCAN relaxation of the stack in the DFT code, 10 runs (393 atoms): 594 to 1,675 s each on 16 vCPUs (Intel Xeon)."]}